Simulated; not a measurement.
{"formula": "C16H18Se2", "space_group": "P-1", "property": "band gap", "method": {"name": "HSE06, without phonons or spin–orbit coupling, but for the values that name the coupling", "program": "dft", "known_error": ""}, "notes": ["Coordinates of k are in the reciprocal axes of the conventional cell."], "values": {"band_gap_eV": 3.67, "gap_type": "indirect", "valence_top_at": "zone-boundary point k = (0, 0.5, 0.5)", "conduction_bottom_at": "zone-boundary point k = (0, 0.5, 0)", "least_direct_gap_eV": 3.75, "least_direct_gap_at": "zone-boundary point k = (0, 0.5, 0)", "band_gap_with_spin_orbit_eV": 3.66}, "structure": {"cell": {"a": 8.173, "b": 8.717, "c": 10.582, "alpha": 83.42, "beta": 68.7, "gamma": 83.21}, "sites": [["C", "2i", 0.0261, 0.274, 0.4324], ["C", "2i", 0.0091, 0.5864, 0.6378], ["C", "2i", 0.0819, 0.772, 0.8969], ["C", "2i", 0.1225, 0.4677, 0.244], ["C", "2i", 0.1109, 0.7874, 0.44], ["C", "2i", 0.1926, 0.1951, 0.3822], ["C", "2i", 0.1827, 0.4957, 0.5899], ["C", "2i", 0.1945, 0.9037, 0.8589], ["C", "2i", 0.2154, 0.8833, 0.0936], ["C", "2i", 0.2426, 0.9744, 0.7263], ["C", "2i", 0.2555, 0.9588, 0.9525], ["C", "2i", 0.2876, 0.3876, 0.1951], ["C", "2i", 0.3231, 0.2504, 0.2648], ["C", "2i", 0.3499, 0.0968, 0.6852], ["C", "2i", 0.3582, 0.0849, 0.911], ["C", "2i", 0.4069, 0.1531, 0.7786], ["H", "2i", -0.0028, 0.7631, 1.0038], ["H", "2i", 0.0006, 0.7744, 0.8347], ["H", "2i", 0.0751, 0.8682, 0.145], ["H", "2i", 0.061, 0.8952, 0.3985], ["H", "2i", 0.0934, 0.575, 0.1905], ["H", "2i", 0.175, 0.3757, 0.6321], ["H", "2i", 0.1526, 0.7043, 0.362], ["H", "2i", 0.2213, 0.0886, 0.437], ["H", "2i", 0.194, 0.9314, 0.6554], ["H", "2i", 0.2435, 0.4984, 0.4793], ["H", "2i", 0.23, 0.8085, 0.4576], ["H", "2i", 0.256, 0.9519, 0.1554], ["H", "2i", 0.2859, 0.7679, 0.0916], ["H", "2i", 0.3879, 0.1486, 0.5814], ["H", "2i", 0.3884, 0.4324, 0.1038], ["H", "2i", 0.4008, 0.1297, 0.9845], ["H", "2i", 0.4518, 0.1871, 0.2291], ["H", "2i", 0.4876, 0.2505, 0.7487], ["Se", "2i", 0.2208, 0.5649, 0.8765], ["Se", "2i", 0.365, 0.5786, 0.6427]], "relaxed_in": "r²SCAN+rVV10", "starting_structure": "a measured one from the Crystallography Open Database"}, "ground_state": {"method": "r²SCAN+rVV10", "program": "dft", "energy_above_hull_meV_per_atom": 114, "band_gap_eV": 2.91, "magnetic_order": "none"}, "notes_on_the_results": {"notes": ["The gap with spin–orbit coupling is HSE06's, less the 0.01 eV that the coupling takes from the gap in r²SCAN on this structure.", "The remaining notes are on the crystal's structure and ground state.", "Its volume ends 8% smaller than in the measured structure from which it began. The calculation leaves out thermal and zero-point expansion."]}, "run_times": {"this_property": ["HSE06 single point with band energies (72 atoms, 18 k-points, bands at 6 k-points): 73 s on 32 vCPUs (Intel Xeon).", "r²SCAN single point, 2 runs (72 atoms): 7 s (18 k-points) and 52 s (72 k-points) on 16 vCPUs.", "r²SCAN single point with band energies, 2 runs (72 atoms, 18 k-points): 19 s (bands at 14 k-points) and 40 s (bands at 70 k-points) on 16 vCPUs (Intel Xeon).", "r²SCAN+SOC single point with band energies (72 atoms, 18 k-points, with a search for the band edges over many further k-points): 47 s on 16 vCPUs (Intel Xeon).", "Together these used 83 vCPU-minutes.", "Of these, the runs added for a study of the band edges with spin–orbit coupling (methods run: r²SCAN, r²SCAN+SOC) used 44 vCPU-minutes.", "A calculation may also rest on runs that weren't added for it."]}}